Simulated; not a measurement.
{"formula": "Cs2USeBr5", "space_group": "I4mm", "property": "refractive index and optical absorption", "method": {"name": "r²SCAN+U by independent particles, moved to HSE06's gap, without excitons, local fields, phonons or spin–orbit coupling", "program": "dft", "known_error": "We have no test on magnets, and in our tests on 54 other crystals with direct gaps over 1.2 eV, it missed the refractive index measured below the gap by 3% on average."}, "notes": ["In a magnet one shift for all transitions is crude, and those within an ion's own shell, which colour many such crystals, are missing. With uranium, spin–orbit coupling could lower the edge by anything from almost nothing to about 1.2 eV, and no value from this spectrum is corrected for that. If p, d or f levels of uranium form a band edge, spin–orbit coupling mixes them, which can brighten a weak or forbidden transition, though not one that parity forbids, and can shrink the spread between polarisations. r²SCAN+U misplaces the f levels of uranium, so the transitions from or to them are unreliable.", "Spin–orbit coupling, which is left out, splits a partly filled f shell, and may change the gap and this spectrum markedly.", "The onsets share the error of HSE06's gap. We have no test on such magnets, and in our tests on four magnetic dioxides of actinides HSE06 missed the measured gap by 0.3 eV on average.", "The remaining notes are on the crystal's structure and ground state.", "The ground state's moments on uranium are the spins alone, without the orbital moments that spin–orbit coupling brings. The real moments on uranium, and their order, may be quite different, or they may vanish.", "In our tests on UO₂, CeO₂ and CeF₃, the gap in r²SCAN+U was about 1 to 3 eV too narrow (against the measured gaps in Chen and Kaltsoyannis, J. Phys. Chem. C 126, 11426, 2022; Lukens et al., Chemical Science, 2023; and Itoh et al., Journal of Luminescence, 2009).", "With spin–orbit coupling a gap in r²SCAN+U is usually too narrow, so it needn't be nearer the real one than the gap without.", "r²SCAN+U can choose the wrong magnetic order, or give one to a crystal that really has none."], "structure": {"cell": {"a": 7.849, "c": 11.195}, "sites": [["Cs", "4b", 0, 0.5, 0], ["U", "2a", 0, 0, 0.241], ["Se", "2a", 0, 0, 0.0135], ["Br", "2a", 0, 0, 0.4882], ["Br", "8c", 0.2487, 0.2487, 0.2507]], "relaxed_in": "r²SCAN+U (U = 1 eV on uranium)", "starting_structure": "a calculated one from the Alexandria database"}, "values": {"refractive_index_at_long_wavelengths": 1.93, "electronic_permittivity": 3.71, "refractive_index_at_589_nm": 2.06, "refractive_index_at_589_nm_by_polarisation": {"across c": 1.96, "along c": 2.24}, "birefringence_at_long_wavelengths": 0.17, "birefringence_at_589_nm": 0.281, "abbe_number": null, "onset_of_direct_absorption_at_1_per_μm_eV": 2.45, "onset_above_band_gap_eV": 0.15, "onset_of_direct_absorption_at_10_per_μm_eV": 2.76, "direct_absorption_at_589_nm_per_μm": 0, "efficiency_of_an_ideal_solar_cell_0.5_μm_thick_by_direct_absorption_percent": 12.7}, "ground_state": {"method": "r²SCAN+U", "program": "dft", "energy_above_hull_meV_per_atom": 70, "magnetic_order": "antiferromagnetic"}, "notes_on_the_results": {"notes": ["Every transition is moved up by 0.96 eV, which makes the least direct gap 2.40 eV, as in HSE06. The band gap in HSE06 is 2.30 eV, and without phonons nothing is absorbed between the two.", "The transition across r²SCAN+U's least direct gap is forbidden or nearly so: its Kane energy 2|p|²/m is under 0.01 eV. The first transition at that point whose mean Kane energy is 1 eV or more lies 2.92 eV higher.", "Some polarisation reaches 1 per μm at 2.42 eV, and at 2.54 eV all of them do, a spread of 0.12 eV. By axis, it is first reached at 2.54 eV across c and 2.42 eV along c.", "Up to 9 eV, the mean ε₂, smoothed by 0.1 eV, has 6 peaks, of which the lowest in energy and the most prominent are 1.2 at 2.8 eV, 2.1 at 3.2 eV, 3.5 at 5.4 eV and 2.8 at 6.8 eV.", "The mean index rises by 0.2359 from 656 to 486 nm, for an Abbe number of 4.5, which doesn't count, since the crystal absorbs at or near those wavelengths.", "Sunlight (AM1.5G) offers 9.0 mA/cm² above the band gap of 2.30 eV, of which a film 500 nm thick on a mirror, with no reflection at its front, absorbs 6.9 by direct transitions. With only the radiative loss of a perfect absorber with that gap, a film's efficiency would be 12.7%."]}, "run_times": {"this_property": ["HSE06 single point with band energies, 2 runs (18 atoms, 18 k-points, bands at 5 k-points, spin-polarised): 4.8 to 5.0 min each on 32 vCPUs (Intel Xeon).", "PBEsol+U single point, 2 runs (18 atoms, 4 k-points, spin-polarised): 14 to 15 s each on 4 vCPUs (Intel Xeon).", "PBEsol+U search for the lowest filling of the orbitals (18 atoms, 4 k-points, spin-polarised, light settings): 42 s on 4 vCPUs (Intel Xeon).", "r²SCAN+U single point with independent-particle optics, 2 runs (18 atoms, 64 k-points, spin-polarised): 46 s (1 k-point for the optics, 56 empty bands) and 18 min (140 empty bands, k·p interpolation between the k-points) on 16 vCPUs (Intel Xeon).", "Together these used 10 vCPU-hours."]}}